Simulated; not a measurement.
{"defect": "a vacancy of O", "passivant": "H", "place": "1.0 Å into the amorphous Al₂O₃ from interface 2, β-Ga₂O₃(-201) over amorphous Al₂O₃", "stack": "amorphous Al₂O₃ on β-Ga₂O₃(-201)", "series": ["the passivants of one O vacancy (at O229, a vacancy of O) in a stack of amorphous Al₂O₃ on β-Ga₂O₃(-201), by the passivant"], "model": "The clean cell has 270 atoms and is 10.6 × 10.6 Å in the plane. It repeats 14 Å of β-Ga₂O₃ and 11 Å of amorphous Al₂O₃, with no vacuum. The periodic stack has 14 Å of β-Ga₂O₃(-201), at its own lattice, and 11 Å of amorphous Al₂O₃, with two abrupt interfaces and no hydrogen. The glass was melted and quenched between the crystal's faces, with springs to keep the crystal whole, on the learned potential NEP89, and then annealed on the learned potential PET-MAD, while a restraint kept the layers from polarising along the normal. This one was chosen from 8 that r²SCAN relaxed, by their energies, gaps, built-in fields and odd coordinations. r²SCAN aged it by keeping whichever of 350 local disturbances lowered it, and relaxed its atoms and its period. It keeps a mean in-plane tension of 4 GPa, the interfaces' own included. It is one model of many possible local structures. The Al₂O₃ has partly ordered, following the crystal, with its O in five planes, so it is no true glass, though its band edges are taken as the glass's.", "method": "Plane-wave PAW DFT in our DFT code, with waves that fade out about a cutoff of 510 eV and end at 561, the one k-point (¼, ¼, ¼) and 0.01 eV of Gaussian smearing. The meta-GGA r²SCAN and the screened hybrid HSE06 each relaxed all the atoms, at a fixed lattice. The learned potential PET-MAD, which knows no charge, relaxed 46 starts of the bare defect and 44 with the passivant, and proposed their forms. Rough neutral single points, and then the relaxed states' orbitals, suggested which charges could be stable with the Fermi level between about 0.0 and 5.8 eV on HSE06's scale below. No charge past ±4 was tried, nor past ±2 in a cell that differs from the clean one only by an O atom or an added H. r²SCAN relaxed the likeliest forms, and any that were built by rule, with the charge +2, +1 or 0 when bare and +3, +1 or 0 with the passivant. In each charge that the bare defect or the passivated one held, it also relaxed any new form among the lowest two that another learned potential found from those forms and 32 or more distortions. For the bare and the passivated defect that search had two rounds, whose starts and forms are counted together, repeats included. The second had more and other distortions, and handed up to twice as many forms to r²SCAN. HSE06 relaxed the lowest of them, and further starts. Each charge's lowest state was then solved again with a free spin and a search for lower electronic states. A charge counts only if it stays at the defect, and its periodic images are removed by this study's own solution of Komsa and Pasquarello's model for layered dielectrics. The single points are only of the charges that HSE06 holds. So small a cell can't show a shallow level. A layer's band edges are calculated apart, in the same functional on a k-mesh, and lined up by the potential at its inner atoms. They are the bulk material's, and lack a thin layer's confinement, though a monolayer's are those of the lone sheet. A crystal's have r²SCAN's shift from spin–orbit coupling, which nothing else has, and a glass's lie in the tails of its bands. No energy has vibrations or temperature.", "known_errors": "Against 10 measured activation energies of H₂'s reaction with dangling bonds and of the H's loss, with zero-point terms, HSE06 was 0.35 eV off on average (16% of their size). That missed our marks, but beat predicting no change between like cases. The others' mean misses were: HISS 0.36 eV (17%), r²SCAN 0.39 eV (18%). At the Si and Ge of a channel, its barriers counted from H₂ in the gas were on average 0.33 eV too low (21%), and its energies to free an H atom 0.48 eV too high (18%). Some of the measured barriers count from H₂ dissolved in the oxide, which could move that first error by 0.1 eV (6%) either way. Those are all in Si, SiGe, SiC or SiO₂, and no other material's, passivant's or step's energy was checked. r²SCAN's anharmonic X–H stretches were on average 2.6% from 12 measured ones, some of them on free surfaces. That failed our check, as it did no better between like cases than predicting no change. Against 10 measured levels of dangling bonds at Si and SiC under SiO₂, HSE06 was 0.58 eV off on average (28% of the gap). That failed our check, as it did no better between like cases than predicting no change. On Si its +1/0 levels were on average 0.31 eV too low (28%), and its 0/−1 levels 0.13 eV too high (12%). On SiC those of a C adatom over a second-layer C, which may not be the measured centre, were 2.01 eV too high (62%). Against 46 measured levels of main-group defects in bulk crystals, placed in the middle of such stacks' channels, HSE06 gave a value for 43, and was 0.13 eV off on average (7% of the gap). That missed our marks, but beat predicting no change between like cases. Against 24 measured levels of transition metals placed likewise, HSE06 was 0.18 eV off on average (13% of the gap). That passed our check. Against 9 measured levels in insulators, which are less surely assigned, HSE06 gave a value for 7, and was 0.54 eV off on average (8% of the insulator's calculated gap), mostly too low. That missed our marks, but beat predicting no change between like cases. Against 36 measured valence offsets at insulators, HSE06 was 0.73 eV off on average (36% of their size), mostly too low. That missed our marks, but beat predicting no change between like cases. HSE06's isotropic hyperfine couplings were a median of 22% from 9 measured ones. That missed our marks, but beat predicting no change between like cases. This stack's HSE06 barrier for holes from β-Ga₂O₃ into amorphous Al₂O₃, as a mean over its interfaces, is 0.77 eV (14% of the latter layer's calculated gap) under the median of 3 laboratories' measurements, which span 0.8 eV. A 4×4 k-mesh moved r²SCAN's formation energies of seven defects by up to 0.03 eV (about 1%) in a stack on Si that is 12 Å wide, and a Si vacancy's by 0.18 eV (about 5%) in one of 11 Å. The search for forms had one round unless the method says two, and it can miss a lower one, above all in a glass. After one round, a harder search put some charge over 0.1 eV lower in r²SCAN in 18 of 70 random defects, by 0.55 eV on average (19% of those formation energies) and up to 1.3. After two, a third round did so in 8 of 50 others, by 0.47 eV on average (23% of those formation energies) and up to 1.0. A state with fewer than two unpaired electrons had our DFT code's light search for lower electronic states, and its standard one lowered none of 180 such states. In 139 defects, VASP's r²SCAN levels on the same structures differed by 0.02 eV on average (0.8% of the first layer's HSE06 gap). In 73 cases drawn at random, a wider search from another seed found a passivated form over 0.1 eV lower in r²SCAN for 21, by up to 3.44 eV (74% of its binding energy). In 69 cases, VASP's r²SCAN binding energy on the same structures differed by 0.03 eV on average (0.5%).", "notes": ["In HSE06's charge +3 the passivant has left the vacancy's neighbours, and bonds only to O135. That charge's energies and levels are those of the open vacancy with the passivant beside it.", "The lone interstitial: In HSE06's charge +1 it brings the new bonds Al183–O269, Al186–O234, Al186–O248 and O226–H271.", "In HSE06 the valence band of amorphous Al₂O₃ reaches into the gap of β-Ga₂O₃, to 0.71 eV, so a level or a Fermi level under that lies in that band.", "Bare: No vacancy was annealed. An ionic glass can close up around an ionised one, so charge +2 may reach lower forms, which would raise its levels. In two bulk cells of amorphous IGZO, anneals gained 0.5 to 0.9 eV, though much of that may have been the glass's own ageing.", "Bare: The defect may have further levels in its own layer's wider gap, since a charge whose orbital lies in the bands of β-Ga₂O₃ can't be kept on it here.", "Bare: At a level outside the gap of β-Ga₂O₃, one of the two charges would in time give its carrier to those bands. It stays at the defect here, since this thin cell's gap is wider or its own atoms hold it.", "With the passivant: The defect may have further levels in its own layer's wider gap, since a charge whose orbital lies in the bands of β-Ga₂O₃ can't be kept on it here.", "With the passivant: In charge +3 it lies 0.6 Å into the β-Ga₂O₃ from interface 2, β-Ga₂O₃(-201) over amorphous Al₂O₃."], "conventions": "Edges, levels and orbitals count from each functional's own valence edge of β-Ga₂O₃, where that layer comes nearest to the bare defect, though a lone interstitial inside that layer counts from the edge at its own place. A built-in field makes that edge vary with depth, which moves any energy that changes the charge. A binding energy is what it takes to remove the passivant, and a reaction energy is negative where passivation gives energy off. An energy at an edge or at mid-gap has the Fermi level there in β-Ga₂O₃, and each defect in its lowest held charge. Atoms keep their numbers in the clean stack, added ones follow those, and z runs across the layers. Each near atom is at its periodic image nearest the defect, so a bond may cross the cell's edge. An IAO charge is an atom's charge in our DFT code's intrinsic atomic orbitals.", "band_edges_eV": {"HSE06": {"β-Ga₂O₃": {"valence": 0.0, "conduction": 4.19}, "amorphous Al₂O₃": {"valence": 0.71, "conduction": 6.15}}, "HISS": {"β-Ga₂O₃": {"valence": 0.0, "conduction": 5.35}, "amorphous Al₂O₃": {"valence": 0.76, "conduction": 7.26}}, "TASK": {"β-Ga₂O₃": {"valence": 0.0, "conduction": 4.22}, "amorphous Al₂O₃": {"valence": 0.73, "conduction": 6.84}}, "r²SCAN": {"β-Ga₂O₃": {"valence": 0.0, "conduction": 3.02}, "amorphous Al₂O₃": {"valence": 0.67, "conduction": 5.05}}, "G₀W₀ from HSE06, in the bulk crystal, on HSE06's scale, with no like correction to the defect's levels": {"known_error": "G₀W₀'s edges aren't shown to be better than the hybrids'. It has no vertex terms or vibrations, its gap of Si is 1.41 eV, or 26% over the 1.12 measured at room temperature, and a start from r²SCAN made seven crystals' gaps 6 to 15% narrower.", "β-Ga₂O₃": {"valence": -1.09, "conduction": 4.38}}}, "binding_energy_eV": {"against a free H atom": {"with both in charge +1": {"HSE06": 3.92, "HISS": 4.17, "r²SCAN": 3.95}, "at the valence edge": {"HSE06": 4.89, "HISS": 5.57, "r²SCAN": 3.98}, "at mid-gap": {"HSE06": 2.79, "HISS": 2.89, "r²SCAN": 2.47}, "at the conduction edge": {"HSE06": 3.06, "HISS": 3.51, "r²SCAN": 2.91}}, "against interstitial H, as found at one place 5.3 Å into the amorphous Al₂O₃": {"at the valence edge, where HSE06 gives that the charge +1": {"HSE06": -1.47, "r²SCAN": -1.46}, "at mid-gap, where HSE06 gives that the charge +1": {"HSE06": -1.47, "r²SCAN": -1.46}, "at the conduction edge, where HSE06 gives that the charge +1": {"HSE06": 0.9, "r²SCAN": 0.49}}}, "reaction_energy_at_mid-gap_eV": {"exchanging atoms with H₂ molecules": {"HSE06": -0.52, "HISS": -0.63, "r²SCAN": -0.14}}, "effect on the gap of β-Ga₂O₃": {"bare, it has the charge +2 across the gap, as a fixed charge or an ionised donor; with the passivant, it has a deep level in the gap, but in charge +3 the passivant has left the vacancy": ["HSE06", "HISS", "r²SCAN"], "bare, it has a deep level in the gap; with the passivant, it has a deep level in the gap, but in charge +3 the passivant has left the vacancy": ["TASK"]}, "lowest_held_charges_as_the_Fermi_level_rises_through_that_gap": {"bare": {"HSE06": ["+2"], "HISS": ["+2"], "TASK": ["+2", "0"], "r²SCAN": ["+2"]}, "passivated": {"HSE06": ["+3", "+1"], "HISS": ["+3", "+1"], "TASK": ["+3", "+1"], "r²SCAN": ["+3", "+1"]}}, "charge_transition_levels_eV": {"bare": {"+2/+1, which are never the lowest together in HSE06": {"HSE06": 5.06, "HISS": 6.01, "TASK": 4.42, "r²SCAN": 4.06}, "+2/0": {"HSE06": 4.54, "HISS": 5.39, "TASK": 3.98, "r²SCAN": 3.65}, "+1/0, which are never the lowest together in HSE06": {"HSE06": 4.03, "HISS": 4.77, "TASK": 3.53, "r²SCAN": 3.23}}, "passivated": {"+3/+1": {"HSE06": 3.01, "HISS": 3.7, "TASK": 2.13, "r²SCAN": 2.05}}}, "agreement_of_the_functionals": {"spread_of_the_binding_energy_at_mid-gap": "0.42 eV, or 15% of HSE06's binding energy", "all_give_the_reaction_with_the_elements_one_sign": true}, "bare_at_mid-gap_in_HSE06": [{"charge": "+2", "net_spin_moment_mu_B": 0, "atoms": [{"atom": "Al185", "bonds_angstrom": {"O127": 1.859, "O208": 1.866, "O254": 1.878, "O252": 1.893, "O139": 1.947}, "iao_charge": 1.33, "iao_charge_in_the_clean_stack": 1.32}, {"atom": "Al192", "bonds_angstrom": {"O267": 1.761, "O122": 1.782, "O236": 1.787, "O138": 1.821}, "bond_angles_degrees": [96.0, 97.5, 107.7, 112.0, 114.6, 127.4], "iao_charge": 1.33, "iao_charge_in_the_clean_stack": 1.3}, {"atom": "Al151", "bonds_angstrom": {"O208": 1.726, "O259": 1.76, "O257": 1.766, "O218": 1.785}, "bond_angles_degrees": [90.4, 93.5, 113.4, 116.7, 116.9, 119.0], "iao_charge": 1.38, "iao_charge_in_the_clean_stack": 1.33}, {"atom": "Ga2", "bonds_angstrom": {"O141": 1.852, "O149": 1.869, "O214": 1.89, "O138": 1.97, "O199": 2.295}, "iao_charge": 1.15, "iao_charge_in_the_clean_stack": 1.13}, {"atom": "O267", "bonds_angstrom": {"Al192": 1.761, "Al187": 1.764, "Ga3": 2.271}, "bond_angles_degrees": [116.0, 117.3, 126.7], "iao_charge": -0.88, "iao_charge_in_the_clean_stack": -0.85}, {"atom": "Ga13", "bonds_angstrom": {"O102": 1.92, "O104": 1.927, "O142": 1.935, "O113": 2.038, "O122": 2.11}, "iao_charge": 1.14, "iao_charge_in_the_clean_stack": 1.12}, {"atom": "O127", "bonds_angstrom": {"Al185": 1.859, "Ga7": 2.042, "Ga12": 2.06}, "bond_angles_degrees": [90.8, 98.7, 124.7], "iao_charge": -0.8, "iao_charge_in_the_clean_stack": -0.78}, {"atom": "O135", "bonds_angstrom": {"Ga3": 1.858, "Ga8": 1.913, "Ga7": 1.913}, "bond_angles_degrees": [101.1, 127.0, 128.5], "iao_charge": -0.77, "iao_charge_in_the_clean_stack": -0.77}], "distances_across_the_defect_angstrom": {"Al185–Al151": 3.38, "Al192–Al151": 4.13, "Al185–Al192": 4.38}, "new_bonds_angstrom": {"O139–Al185": 1.95, "Al185–O252": 1.89}, "broken_bonds_angstrom": {"Ga2–O267": 2.74, "Ga13–O127": 2.43, "O135–Al185": 2.97}, "largest_move_of_a_host_atom_angstrom": {"within 5 Å": 1.08, "beyond": 0.19}, "included_correction_for_periodic_images_eV": 0.35}], "passivated_in_HSE06": [{"charge": "+3", "net_spin_moment_mu_B": 0, "atoms": [{"atom": "H271", "bonds_angstrom": {"O135": 0.971}, "iao_charge": 0.39}, {"atom": "Ga2", "bonds_angstrom": {"O141": 1.851, "O149": 1.877, "O214": 1.883, "O138": 1.967}, "bond_angles_degrees": [90.7, 99.9, 102.6, 108.0, 114.9, 139.3], "iao_charge": 1.16, "iao_charge_in_the_clean_stack": 1.13}, {"atom": "O267", "bonds_angstrom": {"Al192": 1.751, "Al187": 1.769}, "bond_angles_degrees": [127.7], "iao_charge": -0.92, "iao_charge_in_the_clean_stack": -0.85}, {"atom": "Ga13", "bonds_angstrom": {"O102": 1.909, "O104": 1.915, "O142": 1.923, "O113": 2.064, "O122": 2.142}, "iao_charge": 1.14, "iao_charge_in_the_clean_stack": 1.12}, {"atom": "O127", "bonds_angstrom": {"Al185": 1.859, "Ga7": 1.999, "Ga12": 2.139}, "bond_angles_degrees": [94.4, 95.4, 122.2], "iao_charge": -0.81, "iao_charge_in_the_clean_stack": -0.78}, {"atom": "O135", "bonds_angstrom": {"H271": 0.971, "Ga3": 1.974, "Ga7": 2.062, "Ga8": 2.073}, "bond_angles_degrees": [93.1, 97.1, 99.7, 106.2, 124.9, 130.4], "iao_charge": -0.65, "iao_charge_in_the_clean_stack": -0.77}, {"atom": "Al185", "bonds_angstrom": {"O208": 1.856, "O127": 1.859, "O252": 1.866, "O254": 1.888, "O139": 1.948}, "iao_charge": 1.31, "iao_charge_in_the_clean_stack": 1.32}], "new_bonds_angstrom": {"O135–H271": 0.97, "O139–Al185": 1.95, "Al185–O252": 1.87}, "broken_bonds_angstrom": {"Ga2–O267": 2.84, "Ga13–O127": 2.47, "O135–Al185": 2.98}, "largest_move_of_a_host_atom_angstrom": {"within 5 Å": 1.14, "beyond": 0.26}, "included_correction_for_periodic_images_eV": 0.72, "near_atoms_angstrom": {"O267": [0.88, -1.92, 0.21], "Al151": [0.78, 0.91, -1.83], "Al192": [-0.68, -1.85, 1.01], "H271": [1.37, -0.86, 1.71], "O257": [0.43, -0.75, -2.33], "O122": [-0.89, -0.62, 2.28], "O218": [-0.58, 2.02, -1.53], "O208": [2.22, 1.16, -0.89], "O236": [-1.93, -1.95, -0.22], "Al187": [1.19, -2.15, -1.52], "O127": [1.55, 1.51, 2.1], "O238": [-2.9, 0.98, -0.18], "Al185": [2.85, 1.05, 0.85], "O135": [1.81, -1.2, 2.51], "O142": [-1.49, 2.34, 1.87], "Al160": [-3.2, -0.72, -0.68], "Al198": [-2.26, 2.32, -1.17], "Ga13": [-0.63, 1.28, 3.24], "O254": [3.48, -0.69, 0.5], "O138": [-0.45, -3.23, 2.17], "Ga8": [0.15, -1.68, 3.65], "Ga3": [3.03, -2.35, 1.48], "Ga7": [2.38, 0.47, 3.59], "O113": [0.6, 0.09, 4.39], "O252": [4.29, 1.96, 0.1], "O141": [0.56, 4.36, 1.82], "O139": [3.99, 0.91, 2.43], "Ga2": [0.78, -4.52, 1.34], "O104": [-2.14, 0.69, 4.25], "Ga12": [1.58, 3.39, 3.14], "O102": [0.06, 2.8, 4.17], "O149": [2.4, -3.96, 2.11], "O214": [1.64, -4.82, -0.31]}}, {"charge": "+1", "net_spin_moment_mu_B": 0, "atoms": [{"atom": "H271", "bonds_angstrom": {"Al192": 1.754, "Al151": 1.798}, "bond_angles_degrees": [145.6], "iao_charge": -0.28}, {"atom": "Ga13", "bonds_angstrom": {"O102": 1.93, "O104": 1.934, "O142": 1.938, "O122": 2.044, "O113": 2.046}, "iao_charge": 1.14, "iao_charge_in_the_clean_stack": 1.12}, {"atom": "O127", "bonds_angstrom": {"Al185": 1.872, "Ga7": 2.031, "Ga12": 2.036}, "bond_angles_degrees": [90.4, 100.7, 126.2], "iao_charge": -0.8, "iao_charge_in_the_clean_stack": -0.78}, {"atom": "O135", "bonds_angstrom": {"Ga3": 1.878, "Ga8": 1.926, "Ga7": 1.931}, "bond_angles_degrees": [101.6, 125.4, 126.7], "iao_charge": -0.78, "iao_charge_in_the_clean_stack": -0.77}, {"atom": "Al185", "bonds_angstrom": {"O208": 1.839, "O127": 1.872, "O254": 1.899, "O252": 1.902, "O139": 1.954}, "iao_charge": 1.33, "iao_charge_in_the_clean_stack": 1.32}], "new_bonds_angstrom": {"O139–Al185": 1.95, "Al151–H271": 1.8, "Al185–O252": 1.9, "Al192–H271": 1.75}, "broken_bonds_angstrom": {"Ga13–O127": 2.45, "O135–Al185": 2.9}, "largest_move_of_a_host_atom_angstrom": {"within 5 Å": 1.04, "beyond": 0.3}, "included_correction_for_periodic_images_eV": 0.08}], "hydrogen's_vibrations_in_r²SCAN": {"charge": "+3", "stretches_with_only_that_bond's_atoms_moving_per_cm": [{"bond": "O135–H271", "length_angstrom": 0.972, "with_H": {"harmonic": 3593, "anharmonic_fundamental": 3390}, "with_D": {"harmonic": 2616, "anharmonic_fundamental": 2508}}], "harmonic_modes_of_its_H_with_all_other_atoms_held_per_cm": [769, 1077, 3491], "their_zero_point_energy_eV": {"H": 0.331, "D": 0.234}}, "higher_forms_with_the_passivant": {"charge +3": {"HSE06": [{"eV_higher": 0.17, "net_spin_moment_mu_B": 0, "new_bonds_angstrom": {"O139–Al185": 1.94, "Al164–O262": 1.84, "Al185–O252": 1.89, "O257–H271": 0.97}, "broken_bonds_angstrom": {"Ga2–O267": 2.53, "Ga13–O127": 2.49, "O135–Al185": 3.0, "Al164–O257": 2.74, "Al196–O262": 2.87}}], "r²SCAN": [{"eV_higher": 0.1, "net_spin_moment_mu_B": 0, "new_bonds_angstrom": {"O139–Al185": 1.95, "Al185–O252": 1.88, "O267–H271": 0.99}, "broken_bonds_angstrom": {"Ga2–O267": 3.2, "Ga13–O127": 2.43, "O135–Al185": 2.94}}, {"eV_higher": 0.2, "net_spin_moment_mu_B": 0, "new_bonds_angstrom": {"O139–Al185": 1.94, "Al164–O262": 1.85, "Al185–O252": 1.9, "O257–H271": 0.98}, "broken_bonds_angstrom": {"Ga2–O267": 2.57, "Ga13–O127": 2.43, "O135–Al185": 2.99, "Al164–O257": 2.69, "Al196–O262": 2.88}}, {"eV_higher": 0.26, "net_spin_moment_mu_B": 0, "new_bonds_angstrom": {"O139–Al185": 1.94, "Al168–O260": 2.15, "Al175–O211": 2.14, "Al185–O252": 1.91, "O218–H271": 0.98}, "broken_bonds_angstrom": {"Ga2–O267": 2.82, "Ga13–O127": 2.42, "O135–Al185": 2.99, "Al168–O218": 3.27}}, {"eV_higher": 0.7, "net_spin_moment_mu_B": 0, "new_bonds_angstrom": {"O122–H271": 0.98, "O139–Al185": 1.9}, "broken_bonds_angstrom": {"Ga2–O267": 2.69, "Ga8–O122": 2.56, "Ga13–O122": 2.42, "Ga14–O122": 2.47}}, {"eV_higher": 0.91, "net_spin_moment_mu_B": 0, "new_bonds_angstrom": {"O139–Al185": 1.85, "Al185–O252": 1.84, "O208–H271": 0.99}, "broken_bonds_angstrom": {"Ga2–O267": 2.84, "Ga13–O127": 2.41, "O135–Al185": 2.89}}]}, "charge +1": {"HSE06": [{"eV_higher": 0.09, "net_spin_moment_mu_B": 0, "new_bonds_angstrom": {"O139–Al185": 2.16, "Al151–H271": 1.91, "Al185–H271": 1.84}}], "r²SCAN": [{"eV_higher": 0.04, "net_spin_moment_mu_B": 0, "new_bonds_angstrom": {"O139–Al185": 2.17, "Al151–H271": 1.91, "Al185–H271": 1.84}}, {"eV_higher": 2.45, "net_spin_moment_mu_B": 0, "new_bonds_angstrom": {"O208–H271": 1.0}, "broken_bonds_angstrom": {"Al185–O208": 2.46}}, {"eV_higher": 3.03, "net_spin_moment_mu_B": 0, "new_bonds_angstrom": {"Al185–Al192": 2.7, "O267–H271": 0.98}, "broken_bonds_angstrom": {"Ga2–O267": 2.69, "Ga4–O199": 2.48, "O138–Al192": 3.02}}, {"eV_higher": 3.23, "net_spin_moment_mu_B": 0, "new_bonds_angstrom": {"O139–Al185": 2.0, "O257–H271": 0.98}, "broken_bonds_angstrom": {"O138–Al192": 2.76, "Al151–O257": 2.32}}]}}, "charges_tried_and_not_held_with_the_passivant": {"HSE06": {"+2": "the charge or a change of bonds went elsewhere in the stack"}, "r²SCAN": {"0": "an electron lay in the stack's own empty states, wholly or in part"}}, "run_times": ["r²SCAN relaxation in our DFT code, 46 runs (269 to 271 atoms): 60 to 1,188 s each on 16 vCPUs (AMD EPYC, AMD EPYC 9755, Intel Xeon, Intel Xeon 6975P-C).", "search of the defect's forms with the learned potential PET-MAD, 6 runs (269 to 271 atoms): 182 to 323 s each on 16 vCPUs (AMD EPYC, Intel Xeon).", "r²SCAN single point with a search for lower states in our DFT code, 7 runs (269 to 271 atoms): 108 to 446 s each on 16 vCPUs (AMD EPYC, AMD EPYC 9755, Intel Xeon, Intel Xeon Platinum 8259CL, Intel Xeon Platinum 8488C).", "r²SCAN rough single points on the proposed forms in our DFT code, 15 runs (269 to 271 atoms): 24 to 298 s each on 16 vCPUs (AMD EPYC, AMD EPYC 9755, Intel Xeon, Intel Xeon 6975P-C, Intel Xeon Platinum 8259CL).", "relaxations with a learned potential, and not DFT, 17 runs (269 to 271 atoms): 10 to 20 s each on one shared H100.", "HSE06 relaxation in our DFT code, 5 runs (269 to 270 atoms): 278 to 878 s each on 16 vCPUs (AMD EPYC, Intel Xeon).", "HSE06 single point with a search for lower states in our DFT code, 4 runs (269 to 270 atoms): 558 to 1,606 s each on 32 vCPUs (AMD EPYC, Intel Xeon).", "HISS single point with a search for lower states in our DFT code, 4 runs (269 to 270 atoms): 51 to 58 s each on one H100.", "HISS single point with a search for lower states in our DFT code, 2 runs (269 to 270 atoms): 734 to 1,405 s each on 32 vCPUs (AMD EPYC, Intel Xeon).", "TASK single point with a search for lower states in our DFT code, 4 runs (269 to 270 atoms): 107 to 319 s each on 16 vCPUs (AMD EPYC, AMD EPYC 9755).", "r²SCAN relaxation in our DFT code, 21 runs (270 atoms): 11 to 26 s each on one H100.", "r²SCAN single point with a search for lower states in our DFT code, 2 runs (270 atoms): 11 to 12 s each on one H100.", "HSE06 relaxation in our DFT code, 9 runs (270 to 271 atoms): 16 to 61 s each on one H100.", "HSE06 single point with a search for lower states in our DFT code, 5 runs (270 to 271 atoms): 36 to 40 s each on one H100.", "TASK single point with a search for lower states in our DFT code, 2 runs (270 atoms): 15 to 16 s each on one H100.", "r²SCAN displacements of hydrogen in our DFT code (270 atoms): 784 s on 16 vCPUs (AMD EPYC 9755)."]}